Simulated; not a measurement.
{"formula": "Cu2CdSnTe3S", "space_group": "Cm", "property": "point defect", "of": {"defect": "Co on Sn's site"}, "method": {"name": "HSE06 supercell at one k-point, with the atoms held where r²SCAN+rVV10 left them after a search in PBEsol, and corrected for its size", "program": "VASP 6.6.1, with our DFT code for the band gap and the permittivities, our DFT code for the step to the valence-band top, and pydefect 0.10.1 for the correction", "known_error": "Twelve levels of V to Ni in five semiconductors, none an oxide or halide, lay 0.2 eV too near the valence band on average and up to 0.75. Any check of this hybrid's levels against measurement, here or in the notes, used r²SCAN's step from the supercell's highest filled level to the valence-band top. None was repeated with the hybrid's own step, which is used here. That step is calculated in our DFT code, and is taken to be the same in VASP."}, "notes": ["Where Co has a partly filled d or f shell, its levels are less sure, since its structures and spins come from semilocal functionals, and a hybrid too can misplace such a shell.", "Only the nearest neighbours are listed, so longer bonds may be left out.", "The remaining notes are on the crystal's structure and ground state.", "The ground state's two gaps alone don't show whether spin–orbit coupling has inverted the bands.", "r²SCAN+rVV10 puts Cu's and Ag's filled d levels too high, so such a compound's gap is typically 0.6 to 1.1 eV too narrow, and can close."], "caution": "Some of these results are doubtful; see the notes after them.", "structure": {"cell": {"a": 8.544, "b": 8.569, "c": 7.3, "beta": 125.2}, "sites": [["Cu", "4b", 0, 0.2241, 0], ["Cd", "2a", 0.4687, 0, 0.4588], ["Sn", "2a", 0.0053, 0, 0.4693], ["Te", "2a", 0.6062, 0, 0.1873], ["Te", "4b", 0.1336, 0.25, 0.763], ["S", "2a", 0.101, 0, 0.2046]], "relaxed_in": "r²SCAN+rVV10", "starting_structure": "a calculated one from the Open Quantum Materials Database"}, "values": {"host_band_gap_eV": 0.73, "stable_charges": [0, -1, -2], "transition_levels": [{"charges": "0/-1", "above_valence_band_eV": null, "below_conduction_band_eV": null}, {"charges": "-1/-2", "above_valence_band_eV": null, "below_conduction_band_eV": null}]}, "ground_state": {"method": "r²SCAN+rVV10", "program": "our DFT code", "energy_above_hull_meV_per_atom": 32, "magnetic_order": "none"}, "notes_on_the_results": {"notes": ["Charges from +1 to −3 were calculated, in a supercell of 48 atoms whose images lie 11.3 Å apart. There, at one mean-value k-point, away from Γ, VASP relaxed 25 defect structures with PBEsol, and then, with r²SCAN+rVV10, the best at each charge that the defect held. A relaxation stops, often at its first step in the second functional, once it is predicted to gain under 4 meV more in the first or 8 meV in the second, and that gain is counted. One that runs out of steps may have up to 50 meV left. The size correction (after Kumagai and Oba) uses a static permittivity of 12.5 to 14.3 by axis, from our DFT code's perturbation theory with r²SCAN. That functional gives this crystal a direct gap of only 0.22 eV, so the permittivity is a rough one, from a coarse k-mesh that avoids the points of high symmetry.", "VASP then ran HSE06 on four of the defect's structures and on the perfect cell, with the atoms held. Those are the states that were stable in r²SCAN or might become so, with any other spin that lay lowest in PBEsol but that neither of the two could hold, and the hybrid hasn't tested any other charge. The valence-band top is the perfect cell's highest level, moved by HSE06's own step from its k-point to the true top, and the gap of 0.7 eV is HSE06's by our DFT code. These values leave out spin–orbit coupling, which narrows the ground state's gap by 0.08 eV. The step from the perfect cell's highest filled level to the valence-band top is 0.26 eV, by two HSE06 runs in our DFT code on r²SCAN+rVV10's structures: the perfect supercell at its one k-point, and the crystal's own cell on a k-mesh. Having only one k-point shifts that level, usually downwards through the exact exchange, and counting the step from it cancels that error.", "A carrier is widely spread in the hybrid. In so small a cell its exchange with itself and the size correction then make its level too deep, so that isn't settled. In our tests such acceptors came out 0.15 to 0.35 eV deeper than measured.", "As the Fermi level rises through the gap, the defect's charge goes from 0 to −1, then −2. (0/−1) isn't settled, and came out 0.17 eV above the valence-band top and 0.56 eV below the conduction-band bottom. (−1/−2) isn't settled, and came out 0.23 eV above the valence-band top and 0.50 eV below the conduction-band bottom. No positive state was found to be stable in the gap (though the crossing (+1/0) lies only 0.18 eV inside the valence band).", "Counting from the valence-band top, the study from r²SCAN+rVV10's energies, in the same gap, has (0/−1) at 0.10 eV; (−1/−2) at 0.60 eV. Not all of that study's levels are settled.", "At a charge of −1, with four unpaired electrons and 71% of the atoms' spin on one Co, it has 1 S at 2.24 Å and 3 Te at 2.57 Å, where Sn had 1 S at 2.49 Å and 3 Te at 2.78 Å. At a charge of −2, with three unpaired electrons and 91% of the atoms' spin on one Co, it has 1 S at 2.25 Å and 3 Te at 2.60 Å, where Sn had 1 S at 2.49 Å and 3 Te at 2.78 Å. At a charge of 0, with three unpaired electrons and 82% of the atoms' spin on one Co, it has 1 S at 2.23 Å and 3 Te at 2.56 Å, where Sn had 1 S at 2.49 Å and 3 Te at 2.78 Å.", "At a charge of +1, HSE06 leaves a force of 1.0 eV/Å, net of any in the perfect cell, on an atom of a localised state that misses being stable by 0.18 eV, so that state might gain up to some tenths of an eV by relaxing. At a charge of 0 and −1 a carrier has a wide orbital, which in so small a cell gains up to 0.10 eV too much by exchange with itself, so it may be bound that much less.", "At least one of VASP's SCFs in the hybrid diverged. Our script discards such an SCF and tries again, with gentler mixing or else by direct minimisation (ALGO = All), which the inputs here may not show. A retry can fail too, or end in an electronic state that isn't the lowest."]}, "run_times": {"this_property": ["Our DFT code, r²SCAN single point, 2 runs (8 atoms): 8 s (45 k-points) and 16 s (180 k-points) on 4 vCPUs (AMD EPYC).", "Our DFT code, r²SCAN single point with band energies (8 atoms, 5×5×5 k-mesh, bands at 172 k-points): 20 s on 16 vCPUs (AMD EPYC).", "Our DFT code, r²SCAN single point with band energies, 2 runs (8 atoms, 5×5×5 k-mesh): 13 s (bands at 10 k-points) and 15 s (bands at 15 k-points) on 4 vCPUs (AMD EPYC).", "Our DFT code, HSE06 single point with band energies, 2 runs (8 atoms, 75 k-points): 96 s (bands at 5 k-points) and 2.2 min (bands at 3 k-points) on 16 vCPUs.", "Our DFT code, HSE06 single point (8 atoms, 75 k-points): 1.9 min on 16 vCPUs (Intel Xeon).", "Our DFT code, r²SCAN single point with band energies (8 atoms, 100 k-points, bands at 4 k-points): 23 s on 4 vCPUs (Intel Xeon 6975P-C).", "Our DFT code, r²SCAN DFPT permittivity and Born charges with their ground state (8 atoms, 45 k-points): 7.6 min on 4 vCPUs (AMD EPYC 9R45).", "Our DFT code, r²SCAN DFPT Γ-point phonons with their ground state (8 atoms, 45 k-points): 41 min on 4 vCPUs (Intel Xeon 6975P-C).", "pydefect, finite-size charge corrections, 29 runs: 1 to 3 s each on 4 vCPUs (AMD EPYC), summing to 70 s.", "Our DFT code, HSE06 single point of the perfect supercell for the step to the valence-band top (48 atoms, 1 k-point): 34 s on 16 vCPUs (Intel Xeon).", "Our DFT code, HSE06 single point with band edges for the step to the valence-band top (8 atoms, 125 k-points): 2.0 min on 16 vCPUs (Intel Xeon).", "Its runs, timed or not, include those on the perfect crystal, and the semilocal search for the defect's structures."]}}